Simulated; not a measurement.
{"formula": "Y2MgAu4Si3", "space_group": "P-4m2", "property": "band gap", "method": {"name": "HSE06, without phonons or spin–orbit coupling", "program": "dft", "known_error": "In our tests HSE06 closed several narrow gaps, of up to 0.3 eV, and an optical one of 0.75 eV. A zero can also be false where the real crystal has a lower symmetry."}, "structure": {"cell": {"a": 4.167, "c": 10.943}, "sites": [["Y", "2g", 0, 0.5, 0.2691], ["Mg", "1a", 0, 0, 0], ["Au", "1c", 0.5, 0.5, 0.5], ["Au", "1d", 0, 0, 0.5], ["Au", "2g", 0, 0.5, 0.8555], ["Si", "1b", 0.5, 0.5, 0], ["Si", "2g", 0, 0.5, 0.6373]], "relaxed_in": "r²SCAN", "starting_structure": "a calculated one from the Alexandria database"}, "values": {"band_gap_eV": 0.0, "band_gap_with_spin_orbit_eV": null}, "ground_state": {"method": "r²SCAN", "program": "dft", "energy_above_hull_meV_per_atom": 52, "band_gap_eV": 0.0, "band_gap_with_spin_orbit_eV": 0.0, "magnetic_order": "none"}, "notes_on_the_results": {"notes": ["HSE06 with spin–orbit coupling wasn't run, since so plain a metal would have no gap with it either."]}, "run_times": {"this_property": ["HSE06 single point with band energies (10 atoms, 147 k-points, bands at 9 k-points): 43 s on 16 vCPUs (AMD EPYC)."]}}